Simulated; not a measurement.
{"formula": "Lu2Mo3O12", "space_group": "C2/c", "property": "refractive index and optical absorption", "method": {"name": "r²SCAN by independent particles, moved to HSE06's gap, without excitons, local fields, phonons or spin–orbit coupling", "program": "dft", "known_error": "In our tests on 54 crystals with direct gaps over 1.2 eV, it missed the refractive index measured below the gap by 3% on average, while Abbe numbers were about a quarter too high, and absorption near the edge was often only half the measured."}, "notes": ["r²SCAN puts lutetium's filled 4f level too high, so it may form the valence top here or mix into it, where a real crystal's doesn't.", "The onsets share the error of HSE06's gap. In our tests on 35 oxides of early transition metals to which it gave over 4 eV, HSE06's gap was always wider than the measured one, mostly an edge of absorption, by 1.0 eV on average.", "The remaining notes are on the crystal's structure and ground state.", "In a wide-gap oxide of Ti, V, Nb, Ta, Mo or W, the gap in r²SCAN is typically 0 to 15% below the measured edge of absorption, by our tests."], "values": {"refractive_index_at_long_wavelengths": 2.16, "electronic_permittivity": 4.67, "refractive_index_at_589_nm": 2.22, "refractive_index_at_589_nm_by_polarisation": {"along b": 2.16, "at 28° from c": 2.24, "at 47° from a": 2.27}, "birefringence_at_long_wavelengths": 0.103, "birefringence_at_589_nm": 0.114, "abbe_number": 25, "onset_of_direct_absorption_at_1_per_μm_eV": 4.69, "onset_above_band_gap_eV": 0.15, "onset_of_direct_absorption_at_10_per_μm_eV": 4.88, "direct_absorption_at_589_nm_per_μm": 0, "efficiency_of_an_ideal_solar_cell_0.5_μm_thick_by_direct_absorption_percent": 0.0}, "structure": {"cell": {"a": 7.421, "b": 11.173, "c": 11.193, "beta": 109.12}, "sites": [["Lu", "8f", 0.1669, 0.123, 0.0902], ["Mo", "4e", 0, 0.8716, 0.25], ["Mo", "8f", 0.1492, 0.388, 0.5594], ["O", "8f", 0.0569, 0.4613, 0.9159], ["O", "8f", 0.0515, 0.2809, 0.4439], ["O", "8f", 0.1299, 0.207, 0.8934], ["O", "8f", 0.133, 0.0463, 0.457], ["O", "8f", 0.1729, 0.0381, 0.7205], ["O", "8f", 0.2348, 0.313, 0.7067]], "relaxed_in": "r²SCAN", "starting_structure": "a guess, made by putting other elements into another crystal's structure, and relaxing or resizing it with learned potentials"}, "ground_state": {"method": "r²SCAN", "program": "dft", "energy_above_hull_meV_per_atom": 8, "magnetic_order": "none"}, "notes_on_the_results": {"notes": ["Every transition is moved up by 1.07 eV, which makes the least direct gap 4.59 eV, as in HSE06. The band gap in HSE06 is 4.54 eV, and without phonons nothing is absorbed between the two.", "The transition across r²SCAN's least direct gap, at Γ, is forbidden or nearly so: its Kane energy 2|p|²/m is under 0.01 eV. The first transition at that point whose mean Kane energy is 1 eV or more lies 0.86 eV higher.", "The polarisations' onsets lie close together: their spread, from where one reaches 1 per μm to where all do, is 0.02 eV.", "Up to 12 eV, the mean ε₂, smoothed, has peaks of 6.6 at 5.7 eV and 5.9 at 9.0 eV.", "The remaining notes are on the crystal's structure and ground state.", "The crystal lies 8 meV per atom above another structure of this formula, one from the Materials Project in space group Pbcn."]}, "run_times": {"this_property": ["HSE06 single point with band energies (34 atoms, 12 k-points, bands at 5 k-points): 47 s on 16 vCPUs (AMD EPYC).", "r²SCAN single point with independent-particle optics, 2 runs (34 atoms, 45 k-points): 31 s (1 k-point for the optics, 107 empty bands) and 8.8 min (147 empty bands) on 16 vCPUs (AMD EPYC).", "Together these used 2.7 vCPU-hours."]}}